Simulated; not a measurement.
{"formula": "CaSc3In4", "space_group": "R-3m", "property": "relaxed structure and formation energy", "method": {"name": "r²SCAN", "program": "dft", "known_error": "On alloys and other crystals with few anions or none in our tests, it missed measured formation enthalpies by 0.05 eV per atom and volumes by 1.5% on average. Its competing phases and elements may have used any of our builds. Put on one zero, their energies agreed within 0.13 meV per atom in nine of ten, but about one magnetic run in fifty ended in another state."}, "notes": ["A learned potential took the relaxation's first steps, and DFT finished it. No distortion of lower symmetry was looked for, except any that an order of spins or orbitals brings, so the crystal may be unstable against one.", "The hull is built from a list of measured and predicted phases of these elements, in the same method. Most of those were relaxed by a learned potential and then loosely by DFT, which in a few left the potential's cell as it was.", "In our tests the cohesive energies of 22 transition metals missed by 0.4 eV per atom on average, and a compound carries its elements' errors in proportion.", "The states at the Fermi level are averaged over about 0.1 eV.", "A label such as Sc1 counts that element's sites, in the structure's order.", "The formation energy is relative to fcc Ca, hcp Sc (ferromagnetic in r²SCAN, unlike the real metal; the moments lower that metal by about 40 meV per Sc atom) and tetragonal In.", "Our list of phases has no other structure of this formula, so none was compared."], "structure": {"cell": {"a": 5.112, "c": 25.058}, "sites": [["Ca", "3a", 0, 0, 0], ["Sc", "3b", 0, 0, 0.5], ["Sc", "6c", 0, 0, 0.2498], ["In", "6c", 0, 0, 0.1271], ["In", "6c", 0, 0, 0.3772]], "relaxed_in": "r²SCAN", "before_relaxation": {"source": "a calculated one from the Alexandria database", "space_group": "R-3m", "cell": {"a": 5.126, "c": 25.148}, "sites": [["Ca", "3a", 0, 0, 0], ["Sc", "3b", 0, 0, 0.5], ["Sc", "6c", 0, 0, 0.2501], ["In", "6c", 0, 0, 0.1272], ["In", "6c", 0, 0, 0.3775]]}}, "values": {"formation_energy_eV_per_atom": -0.488, "energy_above_hull_meV_per_atom": 76, "cohesive_energy_eV_per_atom": 3.46, "band_gap_eV": 0.0, "states_at_fermi_level_per_eV_per_atom": 0.66, "unenhanced_sommerfeld_coefficient_mJ_per_K2_per_mol_of_atoms": 1.55, "density_g_per_cm3": 5.57, "volume_Å3_per_atom": 23.63, "magnetic_order": "none", "dimensions_of_bonding": 3, "is_polar": false, "nearest_neighbours_Å": {"Sc–In": 3.07, "Ca–In": 3.15}, "neighbours": {"Ca": "8 In (6 at 3.15 and 2 at 3.19 Å) and 6 Sc at 3.62 Å", "Sc1": "8 In (2 at 3.08 and 6 at 3.11 Å) and 6 Sc at 3.61 Å", "Sc2": "8 In at 3.07 to 3.19 Å, 3 Sc at 3.61 Å and 3 Ca at 3.62 Å", "In1": "7 Sc (1 at 3.07, 3 at 3.11 and 3 at 3.15 Å), 1 Ca at 3.19 Å and 6 In (3 at 3.55 and 3 at 3.61 Å)", "In2": "5 Sc (1 at 3.08, 3 at 3.11 and 1 at 3.19 Å), 3 Ca at 3.15 Å and 6 In (3 at 3.61 and 3 at 3.68 Å)"}, "lowest_mixture_of_other_formulas": [{"formula": "ScIn", "space_group": "P4/mmm", "share_of_atoms": 0.75, "formation_energy_eV_per_atom": -0.556, "structure_is_from": "the Materials Project"}, {"formula": "CaIn", "space_group": "I4/mmm", "share_of_atoms": 0.25, "formation_energy_eV_per_atom": -0.586, "structure_is_from": "the Materials Project"}], "energy_above_that_mixture_meV_per_atom": 76}, "notes_on_the_results": {"notes": ["No lower state came from starting with parallel or opposed spins. The first, coarse run had moments, which died in the relaxation."]}, "run_times": {"relaxation_and_ground_state": ["The learned potential PET-MAD, first guess at the structure, which DFT may not use (8 atoms): 14 s on 4 vCPUs (AMD EPYC).", "r²SCAN single point, 10 runs: from 8 s (8 atoms, 196 k-points, light settings) to 25 s (16 atoms, 98 k-points, spin-polarised, light settings) on 4 vCPUs (AMD EPYC), summing to 2.6 min.", "r²SCAN single point, 2 runs (16 atoms, 128 k-points, spin-polarised, light settings): 18 to 19 s each on 16 vCPUs (AMD EPYC).", "r²SCAN relaxation, 2 runs (8 atoms, 242 k-points, spin-polarised, 4 steps): 15 s each on 16 vCPUs (AMD EPYC).", "r²SCAN single point with band energies (8 atoms, 256 k-points, bands at 150 k-points): 8 s on 16 vCPUs (AMD EPYC).", "Together these used 32 vCPU-minutes."]}}